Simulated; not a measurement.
{"formula": "RuSe2", "space_group": "Pa-3", "property": "the gap in a hybrid made for molecules, with unscreened exchange at long range", "method": {"name": "a long-range corrected hybrid, starting from the crystal as relaxed in r²SCAN", "program": "dft", "settings": {"hybrid": "CAM-B3LYP"}, "run_in": "CAM-B3LYP", "as_run": ["The DFT code calculated the crystal as relaxed in r²SCAN, with no atom moved, in CAM-B3LYP, which has 19% exact exchange at short range and 65% at long range, with parameters fitted to molecules."], "in_general": "CAM-B3LYP (Yanai et al., 2004) and LC-ωPBE (Vydrov and Scuseria, 2006) lack a crystal's screening. Spin–orbit coupling and zero-point motion are left out. Allowing for those, in our tests CAM-B3LYP's gaps were 1 to 3 eV too wide in semiconductors and main-group oxides, and LC-ωPBE's 4 to 5, reaching 5 and 7 with partly filled d shells. CAM-B3LYP was within about 1 eV in alkali halides and alkaline-earth fluorides. The DFT code gives the levels and the moments. Our own scripts find the band edges, taking levels between the k-mesh's points from a like hybrid of shorter range."}, "notes": ["The DFT code calculated the crystal as relaxed in r²SCAN, with no atom moved, in CAM-B3LYP, which has 19% exact exchange at short range and 65% at long range, with parameters fitted to molecules."], "structure": {"cell": {"a": 5.971}, "sites": [["Ru", "4a", 0, 0, 0], ["Se", "8c", 0.3803, 0.3803, 0.3803]], "relaxed_in": "r²SCAN", "starting_structure": "a measured one from the Crystallography Open Database"}, "values": {"band_gap_by_CAM-B3LYP_in_eV": 4.04}, "notes_on_the_results": {"notes": ["Band gap (CAM-B3LYP): 4.04 eV, indirect, from a point near k = (0.4, 0.4, 0) to Γ. The least direct gap is 4.06 eV, at Γ. r²SCAN's own gap is 0.50 eV, from a point near k = (0.41, 0, 0) to Γ, and its least direct gap is 0.81 eV. Here k is in the reciprocal axes of the conventional cell."]}, "run_times": {"this_calculation": ["CAM-B3LYP single point (12 atoms, 5×5×5 k-mesh): 1.8 min on 16 vCPUs (Intel Xeon).", "The DFT code, double-range-separated hybrid single point with band energies (12 atoms, 5×5×5 k-mesh, bands at 2 k-points): 69 s on 16 vCPUs (AMD EPYC).", "Together these used 47 vCPU-minutes."]}}